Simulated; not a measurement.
{"formula": "CuGaSe2", "space_group": "P3m1", "property": "Bader charges", "method": {"name": "r²SCAN, with Bader's analysis of the density", "program": "our DFT code", "known_error": "In our tests on over 100 crystals, our DFT code's and VASP's mean charges of an element differed by 0.01 e in the median, and by about 0.3 e at most, in perchlorates, where our DFT code's match a calculation with all the electrons."}, "notes": ["A Bader charge is not an oxidation state: in a salt it's usually smaller, and in an alloy it also counts how the atoms share the space.", "Our own script averages the atoms' charges, and gives any maximum of the density on a bond between two like atoms of a non-metal or metalloid to those atoms.", "Electrons between the atoms, as in an electride, count as an atom's unless the density has a maximum there.", "The remaining notes are on the crystal's structure and ground state.", "r²SCAN puts Cu's and Ag's filled d levels too high, so such a compound's gap is typically 0.6 to 1.1 eV too narrow, and can close."], "structure": {"cell": {"a": 3.965, "c": 6.497}, "sites": [["Cu", "1a", 0, 0, 0], ["Ga", "1b", "1/3", "2/3", 0.4552], ["Se", "1a", 0, 0, 0.621], ["Se", "1b", "1/3", "2/3", 0.0953]], "relaxed_in": "r²SCAN", "starting_structure": "a calculated one from the Alexandria database"}, "values": {"mean_charges_e": {"Cu": 0.42, "Ga": 1.0, "Se": -0.71}, "mean_basin_volumes_Å3": {"Cu": 14.9, "Ga": 15.8, "Se": 28.9}}, "ground_state": {"method": "r²SCAN", "program": "our DFT code", "energy_above_hull_meV_per_atom": 92, "magnetic_order": "none"}, "notes_on_the_results": {"notes": ["The remaining notes are on the crystal's structure and ground state.", "The crystal lies 92 meV per atom above another structure of this formula, a measured one (COD 1563485) in space group I-42d."]}, "run_times": {"this_property": ["Our DFT code, r²SCAN single point with Bader charges (4 atoms, 2,890 k-points): 37 s on 4 vCPUs (AMD EPYC)."]}}